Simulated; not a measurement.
{"formula": "KTl2TaCl8", "space_group": "P-1", "property": "electric field gradients and quadrupole couplings", "method": {"name": "r²SCAN+rVV10", "program": "dft", "known_error": "In our tests on 74 crystals, 83 quadrupole couplings of various elements lay typically 10% from the measured ones, and within 25% four times in five, though small ones can be far off."}, "notes": ["The gradients are for atoms at rest. Vzz is the tensor's principal value of largest size. A coupling is the size of eQVzz/h, for the isotope's tabulated quadrupole moment Q (Stone, IAEA, INDC(NDS)-0833, 2021). A site's number counts its element's sites in the structure's order.", "Spin–orbit coupling is left out, which can move the gradients at and beside Tl and Ta. In our tests it moved some heavy elements' by next to nothing, and Bi's in Bi₂Se₃ by over half.", "We haven't compared a gradient at Tl with measurement, so the known error doesn't cover it.", "The remaining notes are on the crystal's structure and ground state.", "The gap of a halide in r²SCAN+rVV10 is typically 25 to 35% too narrow, by our tests."], "caution": "Some of these results are doubtful; see the notes after them.", "values": {"sites": {"K": {"Vzz_1e21_V_per_m2": -3.04, "asymmetry": 0.54, "isotope": "39K", "quadrupole_coupling_size_MHz": 4.43, "highest_NQR_line_MHz": 2.32}, "Tl": {"Vzz_1e21_V_per_m2": 23.0, "asymmetry": 0.81}, "Ta": {"Vzz_1e21_V_per_m2": -12.0, "asymmetry": 0.24, "isotope": "181Ta", "quadrupole_coupling_size_MHz": 921, "highest_NQR_line_MHz": 196}, "Cl1": {"Vzz_1e21_V_per_m2": 8.29, "asymmetry": 0.23, "Vzz_axis": "towards a neighbouring Ta", "isotope": "35Cl", "quadrupole_coupling_size_MHz": 16.4, "highest_NQR_line_MHz": 8.27}, "Cl2": {"Vzz_1e21_V_per_m2": 8.87, "asymmetry": 0.36, "Vzz_axis": "towards a neighbouring Ta", "isotope": "35Cl", "quadrupole_coupling_size_MHz": 17.5, "highest_NQR_line_MHz": 8.94}, "Cl3": {"Vzz_1e21_V_per_m2": 6.59, "asymmetry": 0.23, "Vzz_axis": "towards a neighbouring Ta", "isotope": "35Cl", "quadrupole_coupling_size_MHz": 13.0, "highest_NQR_line_MHz": 6.56}, "Cl4": {"Vzz_1e21_V_per_m2": 3.45, "asymmetry": 0.96, "Vzz_axis": "at 38° to its shortest bond (to Tl)", "isotope": "35Cl", "quadrupole_coupling_size_MHz": 6.82, "highest_NQR_line_MHz": 3.9}}}, "structure": {"cell": {"a": 6.497, "b": 6.708, "c": 8.595, "alpha": 76.3, "beta": 79.28, "gamma": 87.69}, "sites": [["K", "1a", 0, 0, 0], ["Tl", "2i", 0.5103, 0.5571, 0.7351], ["Ta", "1b", 0, 0, 0.5], ["Cl", "2i", 0.0077, 0.2717, 0.264], ["Cl", "2i", 0.1321, 0.2302, 0.6287], ["Cl", "2i", 0.3397, 0.9117, 0.3957], ["Cl", "2i", 0.3951, 0.7537, -0.0028]], "relaxed_in": "r²SCAN+rVV10", "starting_structure": "a calculated one from the Alexandria database"}, "ground_state": {"method": "r²SCAN+rVV10", "program": "dft", "energy_above_hull_meV_per_atom": 58, "magnetic_order": "none"}, "notes_on_the_results": {"notes": ["By Löwdin's projections, Cl1's p orbital along the axis of Vzz holds 1.70 electrons, and the two across it 1.83 each on average; Cl2's p orbital along the axis of Vzz holds 1.69 electrons, and the two across it 1.84 each on average; Cl3's p orbital along the axis of Vzz holds 1.69 electrons, and the two across it 1.80 each on average. These counts move charge from anions to cations, so they compare only between sites with like neighbours, and to about 0.03 electron. In our tests an imbalance of under 0.2 electron followed the gradient poorly.", "Where the asymmetry is near 1, Vzz's sign and axis say little.", "The remaining notes are on the crystal's structure and ground state.", "The crystal's relaxation moved far from the starting structure."]}, "run_times": {"this_property": ["r²SCAN+rVV10 single point with electric field gradients (12 atoms, 120 k-points): 6 s on 16 vCPUs (AMD EPYC).", "r²SCAN+rVV10 single point (12 atoms, 120 k-points): 11 s on 16 vCPUs (Intel Xeon).", "Together these used 4.5 vCPU-minutes."]}}